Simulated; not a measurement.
{"formula": "K3TlY2O6", "space_group": "C2/m", "property": "electric field gradients and quadrupole couplings", "method": {"name": "r²SCAN", "program": "dft", "known_error": "In our tests on 74 crystals, 83 quadrupole couplings of various elements lay typically 10% from the measured ones, and within 25% four times in five, though small ones can be far off."}, "notes": ["The gradients are for atoms at rest. Vzz is the tensor's principal value of largest size. A coupling is the size of eQVzz/h, for the isotope's tabulated quadrupole moment Q (Stone, IAEA, INDC(NDS)-0833, 2021). A site's number counts its element's sites in the structure's order.", "Spin–orbit coupling is left out, which can move the gradients at and beside Tl. In our tests it moved some heavy elements' by next to nothing, and Bi's in Bi₂Se₃ by over half.", "We haven't compared a gradient at Tl with measurement, so the known error doesn't cover it.", "The remaining notes are on the crystal's structure and ground state.", "The gap in r²SCAN is typically 20 to 30% too narrow, by our tests."], "structure": {"cell": {"a": 5.967, "b": 10.334, "c": 6.512, "beta": 107.73}, "sites": [["K", "2a", 0, 0, 0], ["K", "4g", 0, 0.3372, 0], ["Tl", "2d", 0, 0.5, 0.5], ["Y", "4h", 0, 0.1669, 0.5], ["O", "4i", 0.2237, 0, 0.6914], ["O", "8j", 0.2341, 0.3299, 0.6923]], "relaxed_in": "r²SCAN", "starting_structure": "a calculated one from the Alexandria database"}, "values": {"sites": {"K1": {"Vzz_1e21_V_per_m2": -3.94, "asymmetry": 0.1, "Vzz_axis": "at 46° to its shortest bond (to O)", "isotope": "39K", "quadrupole_coupling_size_MHz": 5.74, "highest_NQR_line_MHz": 2.87}, "K2": {"Vzz_1e21_V_per_m2": -3.95, "asymmetry": 0.06, "Vzz_axis": "at 46° to its shortest bond (to O)", "isotope": "39K", "quadrupole_coupling_size_MHz": 5.76, "highest_NQR_line_MHz": 2.88}, "Tl": {"Vzz_1e21_V_per_m2": 11.0, "asymmetry": 0.04}, "Y": {"Vzz_1e21_V_per_m2": 6.77, "asymmetry": 0.0}, "O1": {"Vzz_1e21_V_per_m2": 6.06, "asymmetry": 0.0, "isotope": "17O", "quadrupole_coupling_size_MHz": 3.75, "highest_NQR_line_MHz": 1.13}, "O2": {"Vzz_1e21_V_per_m2": 6.03, "asymmetry": 0.01, "isotope": "17O", "quadrupole_coupling_size_MHz": 3.73, "highest_NQR_line_MHz": 1.12}}}, "ground_state": {"method": "r²SCAN", "program": "dft", "energy_above_hull_meV_per_atom": 20, "magnetic_order": "none"}, "run_times": {"this_property": ["r²SCAN single point with electric field gradients (12 atoms, 192 k-points): 15 s on 4 vCPUs (Intel Xeon)."]}}